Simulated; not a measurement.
{"formula": "BiCr2GeO8", "space_group": "Cmmm", "property": "magnetic ordering temperature, exchange couplings and magnons", "method": {"name": "r²SCAN linear response, with a classical Monte Carlo", "program": "The DFT code and UppASD 6.0.2"}, "notes": ["The spins are turned slightly, with all the electrons free to relax, and the energy is mapped on E = −Σ J e·e over pairs of unit vectors, so a positive J favours parallel spins.", "The response leaves out the U with which the crystal was relaxed.", "The Curie–Weiss temperature is much rougher than an ordering temperature, and can have the wrong sign where couplings compete.", "A coupling's neighbours are the number of such pairs that an atom of its first site has, on average.", "The values leave out spin–orbit coupling.", "The remaining notes are on the crystal's structure and ground state.", "r²SCAN+U can choose the wrong magnetic order, or give one to a crystal that really has none."], "caution": "Some of these results are doubtful; see the notes after them.", "values": {"curie_temperature_K": 171, "mean_field_temperature_K": 287, "curie_weiss_temperature_K": 287, "model_keeps_the_order": true, "magnon_bandwidth_meV": 103, "spin_wave_stiffness_meV_Å2": 108, "exchange_stiffness_pJ_per_m": 1.7, "mean_spins_with_what_they_induce_μB": {"Cr": 2.5}, "chief_couplings": [{"pair": "Cr–Cr", "distance_Å": 2.89, "neighbours": 1, "J_meV": 29.6}, {"pair": "Cr–Cr", "distance_Å": 3.22, "neighbours": 1, "J_meV": 21.8}, {"pair": "Cr–Cr", "distance_Å": 4.56, "neighbours": 4, "J_meV": 3.8}, {"pair": "Cr–Cr", "distance_Å": 5.4, "neighbours": 4, "J_meV": 4.2}, {"pair": "Cr–Cr", "distance_Å": 5.58, "neighbours": 4, "J_meV": -0.8}, {"pair": "Cr–Cr", "distance_Å": 6.11, "neighbours": 2, "J_meV": -1.0}]}, "structure": {"cell": {"a": 6.428, "b": 6.461, "c": 6.112}, "sites": [["Bi", "2a", 0, 0, 0], ["Cr", "4l", 0, 0.5, 0.2634], ["Ge", "2d", 0, 0, 0.5], ["O", "4g", 0.3197, 0, 0], ["O", "4h", 0.3028, 0, 0.5], ["O", "8n", 0, 0.1973, 0.2732]], "relaxed_in": "r²SCAN+U (U = 1 eV on Cr)", "starting_structure": "a calculated one from the Alexandria database"}, "ground_state": {"method": "r²SCAN+U", "program": "dft", "energy_above_hull_meV_per_atom": 103, "magnetic_order": "ferromagnetic"}, "notes_on_the_results": {"notes": ["An oxide or a halide without a gap is often a false metal, whose couplings can be far from the real crystal's.", "In this calculation it is a metal.", "All of one atom's couplings add up to: Cr +74.3 meV. The model fades them out between 12 and 24 Å, and each sum is of the faded ones, though the chief couplings are given whole.", "In the model this order is stable against every small turn, so no spiral, canting or other order lies lower.", "The magnons are from linear spin-wave theory without anisotropy. Their stiffness is the geometric mean of three principal values that run from 93 to 140 meV Å². The higher magnons would be broadened by the electrons' spin flips.", "The response is on a k-mesh of 864 points, with a smearing of 0.1 eV.", "A metal's distant couplings converge slowly. In our test on 142 metals of up to 16 atoms, by the force theorem, a k-mesh 1.5 times as fine, with the couplings faded out by 36 Å, changed the mean-field temperature by a median 1%. It changed those stiffnesses and magnon speeds that we would give as values by a median 3%, and one in ten by over 14%, and it reversed the order's stability against small turns in 9 of the metals.", "The remaining notes are on the crystal's structure and ground state.", "The crystal comes out as a metal with its U, which suits insulators: a U favours moments, and an order of charges or orbitals that would open a gap can be missed."]}, "run_times": {"this_property": ["r²SCAN single point (12 atoms, 108 k-points, spin-polarised, light settings): 19 s on 4 vCPUs (Intel Xeon).", "r²SCAN single point with exchange couplings (12 atoms, 864 k-points, spin-polarised): 12 min on 8 vCPUs (Intel Xeon).", "UppASD, classical Heisenberg Monte Carlo temperature scan with the model's ground state and spin waves (2 spins and 918 couplings per cell, supercells of some thousands of spins): 2.9 min on 2 vCPUs (Intel Xeon).", "Together these used 1.8 vCPU-hours."]}}